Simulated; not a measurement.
{"formula": "BaSrPBr", "space_group": "R3m", "property": "relaxed structure and formation energy", "method": {"name": "r²SCAN+rVV10", "program": "dft"}, "notes": ["A learned potential took the relaxation's first steps, and DFT finished it. No distortion of lower symmetry was looked for, except any that an order of spins or orbitals brings, so the crystal may be unstable against one.", "The hull is built from a list of measured and predicted phases of these elements, in the same method. Most of those were relaxed by a learned potential and then loosely by DFT, which in a few left the potential's cell as it was.", "Our list of phases has no other structure of this formula, so none was compared.", "The gap in r²SCAN+rVV10 is typically 20 to 30% too narrow, by our tests."], "structure": {"cell": {"a": 4.555, "c": 22.714}, "sites": [["Ba", "3a", 0, 0, 0], ["Sr", "3a", 0, 0, 0.475], ["P", "3a", 0, 0, 0.7417], ["Br", "3a", 0, 0, 0.2324]], "relaxed_in": "r²SCAN+rVV10", "before_relaxation": {"source": "a calculated one from the Open Quantum Materials Database", "space_group": "R3m", "cell": {"a": 4.578, "c": 23.247}, "sites": [["Ba", "3a", 0, 0, 0], ["Sr", "3a", 0, 0, 0.4731], ["P", "3a", 0, 0, 0.7408], ["Br", "3a", 0, 0, 0.2309]]}}, "values": {"formation_energy_eV_per_atom": -1.834, "energy_above_hull_meV_per_atom": 7, "cohesive_energy_eV_per_atom": 4.13, "band_gap_eV": 1.61, "gap_is_direct": true, "least_direct_gap_eV": 1.61, "density_g_per_cm3": 4.1, "volume_Å3_per_atom": 34.02, "magnetic_order": "none", "dimensions_of_bonding": 3, "is_polar": true, "nearest_neighbours_Å": {"Sr–P": 3.03, "Ba–P": 3.13, "Sr–Br": 3.34}, "neighbours": {"Ba": "3 P at 3.13 Å and 3 Br at 3.49 Å [BaP₃Br₃ octahedron, angles 82 to 93°]", "Sr": "3 P at 3.03 Å and 3 Br at 3.34 Å [SrP₃Br₃ octahedron, angles 86 to 97°]", "P": "3 Sr at 3.03 Å and 3 Ba at 3.13 Å", "Br": "3 Sr at 3.34 Å and 3 Ba at 3.49 Å"}, "lowest_mixture_of_other_formulas": [{"formula": "Ba2PBr", "space_group": "R-3m", "share_of_atoms": 0.5, "formation_energy_eV_per_atom": -1.852, "structure_is_by_analogy": true}, {"formula": "Sr2PBr", "space_group": "R-3m", "share_of_atoms": 0.5, "formation_energy_eV_per_atom": -1.83, "structure_is_from": "Alexandria"}], "energy_above_that_mixture_meV_per_atom": 7}, "notes_on_the_results": {"notes": ["Through its 3 P and 3 Br, Ba shares edges with 6 Ba and 6 Sr, and corners with 6 Sr. Through its 3 P and 3 Br, Sr shares edges with 6 Ba and 6 Sr, and corners with 6 Ba.", "The formation energy is relative to bcc Ba, fcc Sr (ferromagnetic in r²SCAN+rVV10, unlike the real metal; the moments lower that metal by about 8 meV per Sr atom), black P (measured enthalpies usually start from red P or else from white P, which lies higher) and solid Br₂.", "The relaxed crystal is itself among the listed phases, one from OQMD.", "No moments survive from a start with parallel spins.", "The band gap is direct, at the zone-boundary point k = (0, 0.5, 1). The valence bands are as high at Γ, to within 0.01 eV. Here k is in the reciprocal axes of the conventional cell."], "on_the_method": {"known_error": "On compounds with a large volume per atom in our tests, it missed measured formation enthalpies by 0.06 eV per atom and volumes by 1.7% on average. Its competing phases and elements may have used any of our builds. Put on one zero, their energies agreed within 0.13 meV per atom in nine of ten, but about one magnetic run in fifty ended in another state."}}, "run_times": {"relaxation_and_ground_state": ["The learned potential PET-MAD, first guess at the structure, which DFT may not use (4 atoms): 12 s on 4 vCPUs (AMD EPYC).", "r²SCAN+rVV10 single point, 2 runs (4 atoms): 12 s (64 k-points, spin-polarised) and 15 s (256 k-points) on 4 vCPUs (Intel Xeon).", "r²SCAN+rVV10 relaxation (4 atoms, 64 k-points, 6 steps): 18 s on 4 vCPUs (Intel Xeon).", "r²SCAN+rVV10 single point with band energies, 2 runs (4 atoms, 64 k-points): 15 s (bands at 20 k-points) and 16 s (bands at 50 k-points) on 4 vCPUs (Intel Xeon).", "Together these used 5.9 vCPU-minutes."]}}